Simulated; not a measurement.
{"formula": "SrCa5Ga6", "space_group": "Cmmm", "property": "optical response and colour of a metal", "method": {"name": "r²SCAN", "program": "dft", "known_error": "In our tests on 21 metals, its reflectance near 633 nm missed the measured one by 4 percentage points in the median, but by 19 to 28 in copper, TiN and AuAl₂, and in an earlier test by 38 in VN."}, "notes": ["The spectrum is that of independent particles, without local fields or spin–orbit coupling. The free electrons' damping isn't calculated, but taken as 0.1 eV. The transitions between bands are smeared by 0.1 eV, and their lifetimes, which would smooth peaks and dips, are left out.", "A reflectance is a flat surface's at normal incidence, and the colour is that of its mirror reflection in daylight. They and ε are means over polarisations. The film is free-standing and has that mean ε, and the sunlight is AM1.5G. The sphere is far smaller than the wavelength, and a value for a range is a mean over photon energy. The dip is the lowest clear local minimum from 390 to 750 nm, and its place is only rough.", "The lowest plasmon is taken as the first energy at which ε₁ rises through zero with an ε₂ under 2, or under 5 if that zero is sharp. The strongest peak of energy loss can lie far higher. Over 8 eV ε₁ often grazes zero, so the plasmon can be many eV wide, and another zero could have counted. Its energy hasn't been tested against measurement."], "structure": {"cell": {"a": 5.241, "b": 15.748, "c": 7.296}, "sites": [["Sr", "2a", 0, 0, 0], ["Ca", "2d", 0, 0, 0.5], ["Ca", "4i", 0, 0.3323, 0], ["Ca", "4j", 0, 0.3351, 0.5], ["Ga", "4l", 0, 0.5, 0.2696], ["Ga", "8n", 0, 0.1704, 0.2646]], "relaxed_in": "r²SCAN", "starting_structure": "a calculated one from the Alexandria database"}, "values": {"unscreened_plasma_energy_of_free_electrons_eV": 5.59, "least_unscreened_plasma_energy_over_polarisations_eV": 4.33, "polarisation_of_plasmon_and_onset": "along b", "lowest_plasmon_eV": 11.25, "interband_onset_eV": null, "reflectance_percent": {"450 nm": 54, "550 nm": 63, "633 nm": 71, "650 nm": 71}, "permittivity_at_633_nm": {"ε1": -12, "ε2": 11}, "dip_in_reflectance": {"wavelength_nm": 480, "reflectance_percent": 46}, "interband_ε2": {"0.5 eV": 56, "0.75 eV": 26, "1 eV": 17, "1.25 eV": 19, "1.5 eV": 19, "2 eV": 10, "3 eV": 8.7, "5 eV": 4.4}, "plasmonic_quality_−ε1/ε2_at_633_nm": 1.1, "colour_CIELAB": {"L*": 83, "a*": 6, "b*": 9, "C*": 11}, "sunlight_absorbed_by_an_opaque_piece_percent": 31, "daylight_through_a_10_nm_film_percent": 41, "width_of_hyperbolic_range_eV": 0.0, "absorption_of_a_small_sphere_in_water_um2_per_um3": {"400 to 700 nm": 25, "700 to 1350 nm": 5.3}, "mean_interband_ε2_from_800_to_2500_nm": 25}, "ground_state": {"method": "r²SCAN", "program": "dft", "energy_above_hull_meV_per_atom": 72, "magnetic_order": "none"}, "notes_on_the_results": {"notes": ["The free electrons' plasma energy is 5.59 eV (6.1 along a, 6.2 along b and 4.3 along c). The plasmon is given for light polarised along b, where the crystal conducts best. With the transitions between bands, the lowest plasmon lies at 11.25 eV, where that polarisation's ε₁ rises through zero and ε₂, with the free electrons' part, is 0.29.", "Up to 8 eV, the mean ε₂ of the transitions between bands has local peaks of 11 at 2.8 eV and 4.9 at 5.3 eV. For light polarised along b, the ε₂ of the transitions between bands is already over 1 at 0.3 eV, the lowest energy that is looked at, so no onset is given. A clear window, in which it stays under 1 just above the plasmon, is looked for only where the plasmon lies under 5 eV.", "Between 0.5 and 5 eV, a small sphere of it in water absorbs with its most prominent peak at 2.44 eV, where its cross-section for each volume is 36 μm² per μm³ and ε is −4.1 + 6.7i for the polarisation that absorbs most. By 5 eV that cross-section has risen further, to 94. The sphere's plasmon needs ε₁ near −3.5 and a small ε₂."]}, "run_times": {"this_property": ["r²SCAN single point with independent-particle optics (12 atoms, 192 k-points, 96-point k-mesh for the optics, 186 bands, k·p interpolation between the k-points): 3.0 min on 4 vCPUs (AMD EPYC)."]}}